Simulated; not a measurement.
{"formula": "Zr13Fe2", "space_group": "P-1", "property": "magnetic moments under pressure", "method": {"name": "r²SCAN, from cells of slightly less and more volume with the shape and atoms relaxed, at 0 K", "program": "dft", "known_error": "In our tests of r²SCAN on three strongly magnetic metals, the net moment's fall with pressure was within 12% of the measured one in two of them, but three times too small in YFe₂, and in 29 crystals whose d ln m/d ln V was 1 or more, another meta-GGA found no magnetic order in half, and typically differed by a factor of two in the rest."}, "notes": ["The remaining notes are on the crystal's structure and ground state.", "r²SCAN puts the magnetic metals Cr, Fe and Co too low in energy beside many of their compounds, so one that has been made can seem unstable, most of all where that element is among its competing phases.", "r²SCAN can give a metal moments that are too large, or that the real one lacks, and can choose the wrong order."], "values": {"log_moment_slope_with_log_volume": 3.79, "hydrostatic_bulk_modulus_GPa": 92.4}, "structure": {"cell": {"a": 5.713, "b": 5.75, "c": 10.549, "alpha": 104.62, "beta": 102.24, "gamma": 96.01}, "sites": [["Zr", "1a", 0, 0, 0], ["Zr", "2i", 0.1502, 0.5587, 0.1484], ["Zr", "2i", 0.1576, 0.7804, 0.4794], ["Zr", "2i", 0.2332, 0.1172, 0.7827], ["Zr", "2i", 0.3092, 0.1228, 0.2967], ["Zr", "2i", 0.3915, 0.3884, 0.6078], ["Zr", "2i", 0.4129, 0.7133, 0.921], ["Fe", "2i", 0.0685, 0.644, 0.6988]], "relaxed_in": "r²SCAN", "starting_structure": "a calculated one from the Alexandria database"}, "ground_state": {"method": "r²SCAN", "program": "dft", "energy_above_hull_meV_per_atom": 76, "magnetic_order": "antiferromagnetic"}, "notes_on_the_results": {"notes": ["With 2% less and more volume (steps of 0.02 in ln V), and the shape and atoms relaxed, in the same magnetic order, the pressure changes by +1.91 and −1.78 GPa, which is a bulk modulus of 92.4 GPa. Each 1% of volume changes a by 0.34%, b by 0.33% and c by 0.33%, and the angles too.", "The integral of the spin density's size, which is 0.36 μB per atom, changes by −7.69% when squeezed and by +7.46% when stretched, so d ln m/d ln V is 3.79."]}, "run_times": {"this_property": ["r²SCAN relaxation in a fixed cell, 9 runs (30 atoms, 150 k-points, spin-polarised): from 4.7 min (3 steps) to 14 min (5 steps) on 16 vCPUs (Intel Xeon), summing to 79 min."]}}